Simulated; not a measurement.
{"formula": "Y2CoSb", "space_group": "P2_1/m", "property": "Bader charges", "method": {"name": "r²SCAN, with Bader's analysis of the density", "program": "our DFT code", "known_error": "In our tests on over 100 crystals, our DFT code's and VASP's mean charges of an element differed by 0.01 e in the median, and by about 0.3 e at most, in perchlorates, where our DFT code's match a calculation with all the electrons."}, "notes": ["A Bader charge is not an oxidation state: in a salt it's usually smaller, and in an alloy it also counts how the atoms share the space.", "Our own script averages the atoms' charges, and gives any maximum of the density on a bond between two like atoms of a non-metal or metalloid to those atoms.", "Electrons between the atoms, as in an electride, count as an atom's unless the density has a maximum there.", "The values leave out spin–orbit coupling.", "The remaining notes are on the crystal's structure and ground state.", "r²SCAN puts the magnetic metals Cr, Fe and Co too low in energy beside many of their compounds, so one that has been made can seem unstable, most of all where that element is among its competing phases.", "r²SCAN can give a metal moments that are too large, or that the real one lacks, and can choose the wrong order."], "values": {"mean_charges_e": {"Y": 1.55, "Co": -1.46, "Sb": -1.64}, "mean_basin_volumes_Å3": {"Y": 17.5, "Co": 26.4, "Sb": 35.9}}, "structure": {"cell": {"a": 6.025, "b": 4.07, "c": 8.415, "beta": 109.21}, "sites": [["Y", "2e", 0.1793, 0.25, 0.4095], ["Y", "2e", 0.738, 0.25, 0.9475], ["Co", "2e", 0.13, 0.25, 0.7856], ["Sb", "2e", 0.6253, 0.25, 0.2901]], "relaxed_in": "r²SCAN", "starting_structure": "a calculated one from the Alexandria database"}, "ground_state": {"method": "r²SCAN", "program": "our DFT code", "energy_above_hull_meV_per_atom": 126, "magnetic_order": "antiferromagnetic"}, "run_times": {"this_property": ["Our DFT code, r²SCAN single point with Bader charges (16 atoms, 240 k-points, spin-polarised): 2.1 min on 16 vCPUs (Intel Xeon)."]}}